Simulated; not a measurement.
{"series": "Fe between the atoms in GaN, at each charge, as a scatterer of heat", "what_changes": "the charge", "about": "These values are gathered from the members' own records, and the series may have further members that aren't given here. A pair of members is compared in the methods that have both. The methods disagree on it if two put it in opposite orders, each by more than any stated margin, and it's otherwise too close to tell if one is within that margin. Signs are counted likewise. A percentage is null where the mean size is within the margin. Agreement between methods doesn't show that they're right.", "quantities": [{"quantity": "the thermal resistivity that 1e20 defects per cm³ add at 300 K, in m K/kW", "methods_and_checks": ["Each value is from VASP's force constants in that method, our T-matrix for one defect, and phono3py's Boltzmann equation, with our own sum over the three lowest branches. HSE06 and PBEsol take part of their force constants from r²SCAN, so the three aren't independent. Scattering by free carriers is left out, and for dopants that give them the measured added resistivity is typically four times r²SCAN's. For other impurities r²SCAN's is typically off by a factor of 1.6, either way. Both missed our pass mark of 1.5. Defects nearly always lower the conductivity, so the tally of signs says little here."], "members": [{"member": "a charge of +3", "r²SCAN": 6.36, "HSE06": 6.48, "PBEsol": 6.34}, {"member": "a charge of +2", "note": "It's rough in HSE06, for a reason that its own record gives.", "r²SCAN": 7.21, "HSE06": 7.31, "PBEsol": 6.97}, {"member": "a charge of +1", "r²SCAN": 5.78, "HSE06": 4.81, "PBEsol": 7.22}], "agreement": {"all methods": {"on_each_member's_sign": {"agree": 3, "disagree": 0}, "on_each_pair's_order": {"agree": 1, "disagree": 2}}, "HSE06 against r²SCAN": {"on_each_member's_sign": {"agree": 3, "disagree": 0}, "on_each_pair's_order": {"agree": 3, "disagree": 0}, "mean_difference": -0.25, "mean_absolute_difference_as_percent_of_the_mean_size": 6.1, "mean_absolute_difference_in_changes_between_members_as_percent_of_their_mean_size": 76.2}, "PBEsol against r²SCAN": {"on_each_member's_sign": {"agree": 3, "disagree": 0}, "on_each_pair's_order": {"agree": 1, "disagree": 2}, "mean_difference": 0.393, "mean_absolute_difference_as_percent_of_the_mean_size": 8.8, "mean_absolute_difference_in_changes_between_members_as_percent_of_their_mean_size": 117.5}}}, {"quantity": "the fall in the conductivity, as a mean over directions, at 300 K with 1e20 defects per cm³, in per cent", "methods_and_checks": ["Each value is from VASP's force constants in that method, our T-matrix for one defect, and phono3py's Boltzmann equation, with our own sum over the three lowest branches. HSE06 and PBEsol take part of their force constants from r²SCAN, so the three aren't independent. Scattering by free carriers is left out, and for dopants that give them the measured added resistivity is typically four times r²SCAN's. For other impurities r²SCAN's is typically off by a factor of 1.6, either way. Both missed our pass mark of 1.5. Defects nearly always lower the conductivity, so the tally of signs says little here."], "members": [{"member": "a charge of +3", "r²SCAN": 60.0, "HSE06": 60.3, "PBEsol": 58.3}, {"member": "a charge of +2", "note": "It's rough in HSE06, for a reason that its own record gives.", "r²SCAN": 63.0, "HSE06": 63.2, "PBEsol": 60.6}, {"member": "a charge of +1", "r²SCAN": 57.7, "HSE06": 53.0, "PBEsol": 61.5}], "agreement": {"margin": 1.0, "all methods": {"on_each_member's_sign": {"agree": 3, "disagree": 0}, "on_each_pair's_order": {"agree": 1, "disagree": 1, "too_close_to_tell": 1}}, "HSE06 against r²SCAN": {"on_each_member's_sign": {"agree": 3, "disagree": 0}, "on_each_pair's_order": {"agree": 3, "disagree": 0}, "mean_difference": -1.4, "mean_absolute_difference_as_percent_of_the_mean_size": 2.9, "mean_absolute_difference_in_changes_between_members_as_percent_of_their_mean_size": 94.3}, "PBEsol against r²SCAN": {"on_each_member's_sign": {"agree": 3, "disagree": 0}, "on_each_pair's_order": {"agree": 1, "disagree": 1, "too_close_to_tell": 1}, "mean_difference": -0.1, "mean_absolute_difference_as_percent_of_the_mean_size": 4.4, "mean_absolute_difference_in_changes_between_members_as_percent_of_their_mean_size": 117.0}}}]}